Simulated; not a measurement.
{"formula": "ZrPd6Au2", "space_group": "P4_2/mnm", "property": "Mössbauer parameters", "of": {"nucleus": "197Au"}, "method": {"name": "r²SCAN", "program": "dft", "known_error": "Those of linear gold(I) were 11 to 38% too small, and those of square-planar gold(III) up to 1.9 mm/s off, most of all where the measured one is near zero."}, "notes": ["Spin–orbit coupling is left out, which can move the gradients at and beside Au. In our tests it moved some heavy elements' by next to nothing, and Bi's in Bi₂Se₃ by over half.", "The line was fitted to shifts from −1.47 to +2.45 mm/s, so one outside that range may be further off."], "values": {"sites": {"Au": {"isomer_shift_mm_per_s": null, "quadrupole_splitting_mm_per_s": -1.17, "Vzz_1e21_V_per_m2": -11.0, "asymmetry": 0.01, "Vzz_axis": "at right angles to c"}}}, "structure": {"cell": {"a": 8.378, "c": 4.095}, "sites": [["Zr", "2a", 0, 0, 0], ["Pd", "4f", 0.3395, 0.3395, 0], ["Pd", "8i", 0.0046, 0.3311, 0], ["Au", "4g", 0.3267, 0.6733, 0]], "relaxed_in": "r²SCAN", "starting_structure": "a calculated one from the Alexandria database"}, "ground_state": {"method": "r²SCAN", "program": "dft", "energy_above_hull_meV_per_atom": 0, "magnetic_order": "none"}, "notes_on_the_results": {"notes": ["The parameters are for atoms at rest. Velocities are for the γ ray of 77.3 keV. The splitting has the sign of eQVzz, for the ground level's tabulated quadrupole moment Q of +547 mb (Stone, IAEA, INDC(NDS)-0833, 2021).", "At Au the isomer shift comes out as +2.49 mm/s.", "By Löwdin's projections in the DFT code, Au's d orbitals hold 9.65 electrons, and dxy + dx²−y² − (dxz + dyz)/2 − dz² is −0.03, with z along the axis of Vzz. These counts move charge from anions to cations, so they compare only between sites with like neighbours, and to about 0.03 electron. A positive imbalance makes Vzz more positive, but uneven p orbitals, which aren't counted, often outweigh it.", "The isomer shift is against a source in Pt, from the density at the nucleus by a straight line that is fitted to the measured shifts of 12 sites. It misses those by nearly a fifth of their range, so the shift isn't given as a value."]}, "run_times": {"this_property": ["r²SCAN single point with electric field gradients (18 atoms, 648 k-points): 2.1 min on 4 vCPUs (Intel Xeon).", "r²SCAN single point with electric field gradients on a coarser k-mesh as a check (18 atoms, 300 k-points): 84 s on 4 vCPUs (Intel Xeon).", "r²SCAN single point (18 atoms, 300 k-points): 1.7 min on 4 vCPUs (Intel Xeon).", "Together these used 21 vCPU-minutes."]}}